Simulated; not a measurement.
{"material": "amorphous SiO₂/largely crystalline HfO₂ with an oxide layer of P", "family": "dipole layers between amorphous silica and largely crystalline hafnia", "design": {"dopant": "P", "codopant": null, "share": 50}, "added_cations_1e14_per_cm2": {"P": 7.26}, "method": "Learned potentials made this structure. NEP89 quenched the two films, and PET-MAD relaxed them, and then, with every mass set to 25 u, melted the middle of the stack at 5000 K, held it at 3200 K for 4.5 ps, cooled it to 1400 K in 9 ps and then to 100 K, and relaxed it. r²SCAN at 500 eV (PAW, Γ point, dipole correction) then relaxed it for up to 12 steps, towards 0.12 eV/Å. Atoms tagged 0 stayed where the potentials put them, and those tagged 2 moved as one body. The undoped stacks' and crystalline oxides' values were calculated beforehand in the DFT code, with the same PAW files. A threshold shift is the vacuum step of a blank, which is the same stack with a layer of HfO₂, less this stack's. In trials with P alone, no chain of bonds joined the silica to the hafnia in 3 of 16 cells. The shift of such a cell is that of two separate faces with the oxide between them, and not of a bonded gate stack.", "check_against_measurements": "This method missed its check: for six elements, differences between mean shifts were 0.32 V off, where 0.25 was allowed and predicting no change gives 0.44. That supports a large change's direction, and not its size. The other quantities are unchecked. No measured shift was compared for P.", "limits": "There is no silicon channel, gate metal or fixed charge, and the layer was put at the interface by hand. The potentials have no explicit long-range electrostatics. PET-MAD's energies favour large dipoles more than r²SCAN's do, so it probably exaggerates differences between layers. The slab's free faces can set its gap. The melt's height is fixed by an assumed volume for each oxide, which the added thickness mostly repeats.", "note": "This is one small glass. Its step scatters from glass to glass by 0.6 to 1.2 V, depending on the layer, so only the mean of many is a prediction. A state's shares are as the DFT code divides it among the atoms, and another division would give other shares.", "zero_of_the_shifts": "The blank only adds HfO₂ to HfO₂, which should shift nothing, yet its vacuum step lies 0.26 ± 0.05 V from that of the stack with no layer, for an unknown cause. So the zero of these shifts is unsure by about that much, and those from the blank were mostly more negative than the measured ones.", "threshold_shift_of_all_cells_V": {"mean": -0.386, "standard_error": 0.126, "cells": 123, "mean_from_the_stack_with_no_layer": -0.117}, "r2SCAN": {"vacuum_step_hafnia_less_silica_eV": -0.463, "slab_gap_eV": 4.135, "highest_filled_state_shares": {"Si": 0.0, "O": 0.96, "Hf": 0.04, "P": 0.0}, "lowest_empty_state_shares": {"Si": 0.0, "O": 0.35, "Hf": 0.64, "P": 0.01}, "threshold_shift_V": -0.778, "largest_force_left_eV_per_angstrom": 0.113, "dopants": {"P": {"effective_coordination_number": 3.95, "oxygen_bond_angstrom": 1.533, "share_of_its_oxygens_on_Si": 0.19, "share_of_its_oxygens_on_Hf": 0.74}}, "Si_O_Si_bridges": 43, "oxygens_on_one_Si": 10, "O_O_bonds": 0}, "structure_from_the_learned_potentials": {"cell_angstrom": [10.5, 10.5, 30.0], "elements": "Si Si O O O O Si Si O Si Si Si O O Si O O O O O Si Si Si O Si Si O O Si Si O Si O O O O O Si Si O O O O O O O O O O O Si O Si O O O Si O O O Si O O O O O O O O Si Si O O O O O Hf Hf Hf O O O Hf O O O O O Hf O Hf O Hf O O O O Hf O O Hf O Hf Hf Hf O O Hf Hf O Hf O O O O O Hf O O O O O Hf Hf Hf O Hf O Hf O O O O O O Hf O O O O O Hf O Hf O O P O P O O O O O P O P O O O O P P O P O O O O O P O", "tags": "1110111010001000001010101001111100010000111001100100101001011110011001011121111112121222212121211222122211121122221211122121211222111122222211211111111111111111111111111111", "positions_angstrom": [[1.529, 10.35, 12.106], [8.103, 1.066, 9.02], [1.898, 5.717, 9.421], [2.651, 1.291, 7.066], [2.222, 9.561, 13.339], [7.946, 10.106, 11.982], [4.587, 7.947, 11.811], [8.625, 1.405, 5.956], [7.639, 7.767, 13.008], [2.862, 2.906, 6.996], [1.826, 6.92, 8.349], [10.411, 3.842, 5.907], [5.604, 6.714, 11.574], [6.499, 3.457, 7.23], [7.624, 4.631, 7.274], [4.256, 3.054, 6.075], [7.015, 5.874, 6.45], [8.949, 10.359, 5.534], [5.631, 9.162, 11.929], [7.37, 8.236, 5.408], [9.296, 0.338, 11.556], [3.783, 0.12, 7.103], [2.809, 4.434, 9.77], [3.461, 9.398, 6.072], [7.184, 8.736, 11.712], [7.291, 8.768, 8.614], [8.755, 1.414, 7.6], [0.484, 6.411, 16.639], [9.446, 3.332, 12.452], [7.74, 3.931, 10.136], [9.342, 1.729, 12.324], [5.249, 5.157, 11.507], [2.096, 7.242, 5.203], [6.136, 8.044, 7.724], [7.091, 1.838, 5.47], [4.225, 4.937, 10.313], [9.135, 4.276, 6.819], [0.604, 6.722, 5.69], [6.324, 7.329, 6.261], [3.176, 3.6, 8.455], [1.5, 1.394, 12.447], [0.013, 9.854, 11.942], [7.439, 2.395, 9.671], [7.843, 4.937, 8.837], [9.776, 2.42, 5.324], [7.47, 8.198, 10.169], [1.597, 8.38, 9.022], [1.421, 3.504, 6.49], [3.222, 7.095, 7.526], [9.113, 3.99, 10.992], [3.409, 7.758, 6.048], [8.639, 8.682, 7.655], [9.406, 6.184, 16.381], [4.869, 7.239, 5.539], [3.678, 8.094, 10.503], [10.0, 7.893, 5.425], [8.78, 8.806, 6.007], [2.335, 10.278, 10.719], [7.026, 10.352, 8.862], [6.564, 4.31, 11.202], [1.796, 2.948, 12.361], [8.399, 3.75, 13.562], [2.149, 3.474, 10.883], [5.224, 0.85, 6.879], [3.758, 9.966, 8.564], [0.479, 3.72, 12.864], [5.271, 3.387, 14.596], [0.204, 5.249, 5.07], [0.657, 6.54, 7.308], [2.85, 9.201, 9.658], [5.748, 2.313, 6.358], [9.322, 0.574, 9.958], [6.07, 4.122, 17.12], [7.141, 2.086, 15.904], [7.952, 2.598, 24.925], [7.304, 8.062, 19.547], [7.845, 6.069, 19.748], [3.561, 4.5, 20.8], [5.513, 8.033, 20.687], [9.63, 10.097, 19.317], [5.276, 10.437, 16.704], [2.702, 6.102, 24.918], [2.27, 7.896, 20.712], [10.394, 2.6, 24.868], [0.882, 2.604, 21.302], [7.954, 6.096, 24.92], [2.695, 9.601, 24.922], [10.348, 7.853, 22.911], [9.098, 7.85, 24.498], [7.684, 4.005, 19.901], [6.512, 9.597, 23.397], [1.709, 7.686, 18.887], [9.099, 0.847, 24.5], [1.664, 5.872, 21.293], [7.625, 4.344, 23.108], [6.191, 6.275, 18.273], [3.737, 9.338, 20.788], [3.846, 0.849, 24.498], [5.098, 0.848, 22.913], [7.627, 0.845, 23.112], [2.611, 4.081, 17.087], [5.098, 7.847, 22.911], [3.846, 7.85, 24.495], [3.848, 4.35, 24.499], [4.623, 0.76, 20.937], [4.43, 4.964, 12.918], [3.974, 5.608, 17.423], [1.262, 6.102, 23.392], [6.972, 8.251, 17.544], [5.078, 8.702, 18.444], [6.512, 6.096, 23.396], [7.626, 7.849, 23.11], [5.098, 4.348, 22.915], [10.349, 0.849, 22.912], [3.942, 6.669, 20.591], [10.395, 6.102, 24.865], [1.467, 8.17, 17.029], [3.1, 4.63, 15.115], [3.699, 2.536, 21.049], [2.376, 7.853, 23.103], [2.377, 0.852, 23.106], [1.123, 9.639, 21.258], [6.511, 2.595, 23.398], [7.334, 3.903, 15.169], [1.259, 9.602, 23.392], [6.36, 2.264, 21.173], [5.755, 1.946, 17.214], [10.39, 9.602, 24.867], [1.263, 2.601, 23.394], [2.701, 2.601, 24.923], [8.758, 1.84, 20.596], [6.184, 9.828, 21.29], [9.664, 5.929, 20.307], [4.982, 4.358, 19.344], [5.137, 9.597, 24.865], [9.099, 4.346, 24.495], [5.143, 2.597, 24.871], [5.144, 6.101, 24.871], [7.947, 9.598, 24.93], [2.377, 4.351, 23.108], [6.568, 6.297, 21.253], [0.405, 4.432, 20.485], [10.349, 4.347, 22.909], [0.058, 0.8, 20.782], [6.8, 5.85, 14.445], [2.426, 8.01, 15.246], [4.354, 9.959, 17.845], [8.058, 9.924, 17.372], [7.471, 2.513, 20.122], [8.556, 6.932, 17.586], [4.479, 0.638, 18.852], [1.027, 1.388, 18.978], [1.318, 7.171, 13.072], [8.995, 7.009, 14.961], [4.01, 4.002, 14.066], [3.804, 7.709, 13.207], [9.453, 10.295, 17.839], [9.593, 1.338, 17.447], [6.825, 8.098, 15.465], [3.858, 2.696, 17.119], [1.011, 2.818, 16.847], [0.24, 2.292, 18.041], [5.272, 5.085, 18.019], [2.947, 9.64, 17.443], [2.327, 8.01, 13.713], [10.487, 9.52, 17.007], [10.12, 3.463, 18.787], [6.958, 1.862, 18.828], [2.172, 4.33, 19.269], [3.117, 2.967, 13.332], [7.523, 7.179, 14.447], [8.846, 4.698, 16.229]]}, "structure_after_r2SCAN": {"cell_angstrom": [10.5, 10.5, 30.0], "elements": "Si Si O O O O Si Si O Si Si Si O O Si O O O O O Si Si Si O Si Si O O Si Si O Si O O O O O Si Si O O O O O O O O O O O Si O Si O O O Si O O O Si O O O O O O O O Si Si O O O O O Hf Hf Hf O O O Hf O O O O O Hf O Hf O Hf O O O O Hf O O Hf O Hf Hf Hf O O Hf Hf O Hf O O O O O Hf O O O O O Hf Hf Hf O Hf O Hf O O O O O O Hf O O O O O Hf O Hf O O P O P O O O O O P O P O O O O P P O P O O O O O P O", "tags": "1110111010001000001010101001111100010000111001100100101001011110011001011121111112121222212121211222122211121122221211122121211222111122222211211111111111111111111111111111", "positions_angstrom": [[1.588, 10.472, 12.086], [8.117, 1.072, 9.03], [1.938, 5.732, 9.435], [2.651, 1.291, 7.066], [2.395, 9.652, 13.215], [7.95, 10.313, 11.902], [4.672, 8.042, 11.743], [8.625, 1.405, 5.956], [7.756, 7.962, 12.861], [2.862, 2.906, 6.996], [1.826, 6.92, 8.349], [10.411, 3.842, 5.907], [5.687, 6.826, 11.441], [6.499, 3.457, 7.23], [7.624, 4.631, 7.274], [4.256, 3.054, 6.075], [7.015, 5.874, 6.45], [8.949, 10.359, 5.534], [5.68, 9.291, 11.782], [7.37, 8.236, 5.408], [9.349, 0.502, 11.57], [3.783, 0.12, 7.103], [2.933, 4.499, 9.749], [3.461, 9.398, 6.072], [7.245, 8.914, 11.62], [7.291, 8.768, 8.614], [8.755, 1.414, 7.6], [0.672, 6.945, 16.527], [9.591, 3.497, 12.402], [7.802, 3.94, 10.128], [9.413, 1.889, 12.348], [5.346, 5.267, 11.36], [2.096, 7.242, 5.203], [6.136, 8.044, 7.724], [7.091, 1.838, 5.47], [4.39, 5.061, 10.102], [9.135, 4.276, 6.819], [0.604, 6.722, 5.69], [6.324, 7.329, 6.261], [3.176, 3.6, 8.455], [1.671, 1.506, 12.463], [0.044, 10.027, 12.039], [7.459, 2.407, 9.679], [7.843, 4.937, 8.837], [9.776, 2.42, 5.324], [7.566, 8.252, 10.147], [1.582, 8.385, 9.003], [1.421, 3.504, 6.49], [3.222, 7.095, 7.526], [9.217, 4.035, 10.902], [3.409, 7.758, 6.048], [8.639, 8.682, 7.655], [9.603, 6.681, 16.261], [4.869, 7.239, 5.539], [3.631, 8.179, 10.542], [10.0, 7.893, 5.425], [8.78, 8.806, 6.007], [2.236, 10.372, 10.621], [7.026, 10.352, 8.862], [6.649, 4.369, 11.194], [1.977, 3.06, 12.408], [8.601, 4.081, 13.486], [2.428, 3.564, 10.95], [5.224, 0.85, 6.879], [3.758, 9.966, 8.564], [0.631, 3.849, 12.79], [5.454, 3.715, 14.528], [0.204, 5.249, 5.07], [0.657, 6.54, 7.308], [2.804, 9.243, 9.646], [5.748, 2.313, 6.358], [9.383, 0.662, 9.957], [6.308, 4.597, 16.985], [7.374, 2.508, 15.814], [8.265, 3.256, 24.726], [7.518, 8.663, 19.307], [8.107, 6.681, 19.503], [3.862, 5.138, 20.648], [5.8, 8.664, 20.514], [9.874, 10.698, 19.148], [5.56, 10.86, 16.554], [3.015, 6.761, 24.72], [2.555, 8.532, 20.563], [10.707, 3.259, 24.669], [1.179, 3.24, 21.098], [8.267, 6.755, 24.721], [3.009, 10.26, 24.724], [10.661, 8.512, 22.712], [9.412, 8.508, 24.299], [7.946, 4.615, 19.625], [6.825, 10.256, 23.199], [1.998, 8.272, 18.737], [9.413, 1.505, 24.301], [1.92, 6.523, 21.103], [7.938, 5.002, 22.909], [6.47, 6.826, 17.981], [4.024, 9.981, 20.639], [4.159, 1.507, 24.299], [5.411, 1.506, 22.714], [7.94, 1.504, 22.913], [2.834, 4.628, 16.982], [5.412, 8.505, 22.712], [4.159, 8.509, 24.296], [4.161, 5.008, 24.301], [4.924, 1.378, 20.748], [4.461, 5.057, 12.712], [4.245, 6.128, 17.194], [1.576, 6.761, 23.193], [7.144, 8.858, 17.326], [5.235, 9.182, 18.296], [6.825, 6.755, 23.198], [7.939, 8.507, 22.911], [5.411, 5.006, 22.716], [10.662, 1.507, 22.713], [4.224, 7.302, 20.466], [10.708, 6.76, 24.666], [1.666, 8.699, 16.906], [3.302, 5.036, 14.974], [4.015, 3.166, 20.852], [2.689, 8.511, 22.905], [2.69, 1.51, 22.908], [1.425, 10.292, 21.058], [6.824, 3.253, 23.199], [7.575, 4.316, 15.111], [1.573, 10.26, 23.194], [6.664, 2.938, 21.015], [5.949, 2.436, 17.087], [10.703, 10.26, 24.668], [1.576, 3.259, 23.196], [3.014, 3.26, 24.725], [9.043, 2.487, 20.38], [6.495, 10.471, 21.085], [9.921, 6.535, 20.058], [5.259, 5.013, 19.193], [5.45, 10.256, 24.666], [9.412, 5.004, 24.296], [5.456, 3.256, 24.673], [5.458, 6.76, 24.672], [8.26, 10.256, 24.732], [2.69, 5.009, 22.909], [6.877, 6.93, 21.052], [0.683, 5.067, 20.286], [10.662, 5.005, 22.711], [0.332, 1.433, 20.584], [6.919, 6.209, 14.424], [2.738, 8.308, 15.236], [4.569, 10.45, 17.671], [8.299, 10.49, 17.188], [7.739, 3.139, 19.928], [8.774, 7.536, 17.396], [4.725, 1.152, 18.647], [1.294, 1.972, 18.772], [1.502, 7.257, 13.226], [9.158, 7.385, 14.792], [4.156, 4.251, 14.002], [3.994, 7.808, 13.188], [9.687, 10.871, 17.666], [9.83, 1.916, 17.275], [7.013, 8.541, 15.27], [4.069, 3.238, 17.062], [1.252, 3.363, 16.624], [0.492, 2.869, 17.838], [5.535, 5.638, 17.821], [3.164, 10.2, 17.224], [2.543, 8.147, 13.726], [10.723, 10.088, 16.84], [10.42, 4.061, 18.587], [7.157, 2.416, 18.699], [2.458, 4.965, 19.107], [3.228, 3.118, 13.466], [7.671, 7.518, 14.343], [9.049, 5.182, 16.172]]}, "run_times": ["melt and quench of 2 cells with the learned potential PET-MAD, 64 runs (172 atoms): 2,562 to 6,478 s each on 4 vCPUs (AMD EPYC, Intel Xeon).", "r²SCAN relaxation, 127 runs (172 atoms): 106 to 929 s each on 16 vCPUs (AMD EPYC, Intel Xeon).", "HSE06 single point, 4 runs (172 atoms): 365 to 768 s each on 16 vCPUs (AMD EPYC, Intel Xeon)."]}